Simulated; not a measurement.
{"material": "amorphous Si₂Y₂O₇ on InGaAs₂", "family": "amorphous insulators on silicon, germanium and other cubic channels", "design": {"channel": "InGaAs2", "host": "Y", "guest": "Si", "share": 0.5, "nitrogen": 0}, "what": "one periodic stack of amorphous Si₂Y₂O₇ and InGaAs₂(001), with two interfaces", "formula": "Ga24In24Y26As40O103Si26", "method": "A stack is periodic, with two abrupt interfaces on InGaAs₂(001), and has no native oxide, interlayer, hydrogen or fixed charge. Both of the channel's faces end in Ga and In. The insulator has just enough extra anions to take the electrons of the faces' cut bonds. The channel is an unstrained, ordered cell of eight atoms, and not a random alloy. The insulator was melted and quenched between the faces by the learned potential PET-MAD, with every mass set to 25 u, under restraints that keep the channel whole, its back bonds free of anions, the anions apart and the film unpolarised. Then r²SCAN relaxed it for up to about eight steps at one k-point, with the channel's inner planes held, and lined up the two sides by the potentials at their atoms. The insulator's edges are medians over 6 cells of the glass alone, which PET-MAD quenched and r²SCAN relaxed. They are from PBE0 with 1/ε∞ of exact exchange, in one snapshot of PET-MAD's zero-point and 300 K vibrations. The channel's edges are HSE06's at r²SCAN's lattice, with the valence edge raised as spin–orbit coupling raises r²SCAN's. The code is our DFT code, but for the channel's lattice and spin–orbit shift and the glass's ε∞, which are VASP's.", "check_against_measurements": {"summary": "This method failed its check, against internal photoemission from one group on 12 channels and photoemission from seven groups on silicon. Between channels, a change in the insulator's conduction edge over the channel's valence edge was 0.68 eV off (root mean square), where 0.5 was allowed and predicting no change gives 0.70. A change of insulator was 0.69 eV off for electrons, against 0.64, and 0.87 for holes, against 0.92. Without silica, both were about twice as far off as predicting no change. Against internal photoemission, the conduction edges of insulators other than silica lay 0.5 eV too low on silicon, on average, and 0.5 eV too high on germanium. Barriers for holes were 0.7 eV too high on average, and Al₂O₃'s and HfO₂'s on silicon 0.9 to 2.3 eV too high. Nine of the alloy channels weren't compared, SiGe among them. The channel's gap, which the barrier for electrons subtracts, is unchecked, as are the density, the permittivity and the bonds.", "properties": {}}, "caveats": ["The potential feels no long-range field, and it sets where the ions near the interface end up, and so the interface's dipole. Melting eight pairs again in r²SCAN moved their mean barriers by up to 0.7 eV, and the standard errors leave that out.", "A stack has a gap if r²SCAN gives it over 0.3 eV at its one k-point. The others are averaged in, and the mean is unsound if they are the majority.", "By our own rule, a cell is partly crystallised if its cations' strongest Bragg peak is over half a perfect crystal's. Glassy ones have 0.15 to 0.4 of it, and some lie between.", "The hybrid's gaps of these glasses can miss those of real films by about 2 eV either way. Silica's is 9.9 eV against a measured 8.9 (Afanas'ev and Stesmans, 2000)."], "this_stack": {"electron_barrier_ev": 3.626, "hole_barrier_ev": 3.151, "r2scan_gap_at_one_k_point_ev": 1.425}, "mean_of_all_stacks": {"electron_barrier_ev": 3.57, "hole_barrier_ev": 3.207, "percent_with_a_gap": 100.0}, "partly_crystallised": false, "strongest_bragg_peak_of_the_cations": 0.176, "mean_atom_of_the_channel_faces": {"bonds_to_insulator_anions": 2.25, "bonds_to_insulator_cations": 0.125, "bonds_along_the_face": 0.0, "share_with_under_four_bonds": 0.0}, "largest_force_left_ev_angstrom": 0.115, "quench_ps": 14.1, "structure_from_learned_potential": {"lattice_angstrom": [[11.782, 0.0, 0.0], [0.0, 11.782, 0.0], [0.0, 0.0, 31.999]], "sites_fractional": [["Ga", 0.0086, 0.032, 0.4398], ["In", 0.2532, 0.2324, 0.4628], ["Ga", 0.99, 0.4781, 0.4614], ["In", 0.252, 0.7847, 0.4419], ["Ga", 0.5402, 0.0123, 0.4678], ["In", 0.7722, 0.2664, 0.4671], ["Ga", 0.4876, 0.5312, 0.4617], ["In", 0.7482, 0.7322, 0.471], ["As", 0.1293, 0.3756, 0.417], ["As", 0.4072, 0.1236, 0.4194], ["As", 0.1004, 0.8824, 0.4004], ["As", 0.3897, 0.6414, 0.4084], ["As", 0.6071, 0.3781, 0.4234], ["As", 0.8701, 0.1465, 0.4077], ["As", 0.6284, 0.8696, 0.42], ["As", 0.8829, 0.6184, 0.4181], ["Ga", 0.0079, 0.2585, 0.3674], ["In", 0.2624, 0.0119, 0.3682], ["Ga", 0.9894, 0.7388, 0.3661], ["In", 0.2531, 0.5024, 0.3681], ["Ga", 0.5058, 0.2534, 0.3709], ["In", 0.7482, 0.9975, 0.3679], ["Ga", 0.511, 0.7593, 0.3665], ["In", 0.7442, 0.4958, 0.3714], ["As", 0.1151, 0.125, 0.3222], ["As", 0.385, 0.375, 0.3222], ["As", 0.1151, 0.625, 0.3222], ["As", 0.385, 0.875, 0.3222], ["As", 0.6151, 0.125, 0.3222], ["As", 0.885, 0.375, 0.3222], ["As", 0.6151, 0.625, 0.3222], ["As", 0.885, 0.875, 0.3222], ["Ga", 0.0, 0.0, 0.2761], ["In", 0.25, 0.25, 0.2761], ["Ga", 0.0, 0.5, 0.2761], ["In", 0.25, 0.75, 0.2761], ["Ga", 0.5, 0.0, 0.2761], ["In", 0.75, 0.25, 0.2761], ["Ga", 0.5, 0.5, 0.2761], ["In", 0.75, 0.75, 0.2761], ["As", 0.1151, 0.375, 0.2301], ["As", 0.385, 0.125, 0.2301], ["As", 0.1151, 0.875, 0.2301], ["As", 0.385, 0.625, 0.2301], ["As", 0.6151, 0.375, 0.2301], ["As", 0.885, 0.125, 0.2301], ["As", 0.6151, 0.875, 0.2301], ["As", 0.885, 0.625, 0.2301], ["Ga", 0.0, 0.25, 0.1841], ["In", 0.25, 0.0, 0.1841], ["Ga", 0.0, 0.75, 0.1841], ["In", 0.25, 0.5, 0.1841], ["Ga", 0.5, 0.25, 0.1841], ["In", 0.75, 0.0, 0.1841], ["Ga", 0.5, 0.75, 0.1841], ["In", 0.75, 0.5, 0.1841], ["As", 0.1151, 0.125, 0.1381], ["As", 0.385, 0.375, 0.1381], ["As", 0.1151, 0.625, 0.1381], ["As", 0.385, 0.875, 0.1381], ["As", 0.6151, 0.125, 0.1381], ["As", 0.885, 0.375, 0.1381], ["As", 0.6151, 0.625, 0.1381], ["As", 0.885, 0.875, 0.1381], ["Ga", 0.0016, 0.9965, 0.0905], ["In", 0.2576, 0.2481, 0.0914], ["Ga", 0.9997, 0.4974, 0.0921], ["In", 0.2458, 0.7591, 0.0921], ["Ga", 0.5011, 0.9971, 0.0905], ["In", 0.759, 0.2424, 0.0927], ["Ga", 0.5042, 0.4975, 0.0937], ["In", 0.7544, 0.7485, 0.0914], ["As", 0.1226, 0.3802, 0.0467], ["As", 0.4, 0.1367, 0.0423], ["As", 0.1229, 0.882, 0.0408], ["As", 0.3854, 0.6244, 0.0527], ["As", 0.6356, 0.3837, 0.0486], ["As", 0.8803, 0.1115, 0.0458], ["As", 0.6132, 0.8624, 0.0457], ["As", 0.8935, 0.6249, 0.0421], ["Ga", 0.0223, 0.2289, 0.0104], ["In", 0.2532, 0.0269, 0.9957], ["Ga", 0.0329, 0.7266, 0.9977], ["In", 0.2378, 0.5327, 0.0041], ["Ga", 0.5402, 0.2576, 0.0004], ["In", 0.7298, 0.9909, 0.9959], ["Ga", 0.507, 0.7151, 0.0013], ["In", 0.7506, 0.5107, 0.9934], ["O", 0.6637, 0.3415, 0.7512], ["Y", 0.0548, 0.67, 0.5434], ["O", 0.5269, 0.2135, 0.704], ["O", 0.1173, 0.9603, 0.7283], ["Si", 0.5709, 0.3424, 0.7142], ["Si", 0.2118, 0.0288, 0.8507], ["Y", 0.7095, 0.195, 0.7984], ["O", 0.3884, 0.7565, 0.7725], ["Si", 0.8776, 0.6317, 0.7251], ["O", 0.5514, 0.5771, 0.5732], ["O", 0.0773, 0.7377, 0.6504], ["O", 0.1615, 0.6649, 0.9727], ["O", 0.8613, 0.8859, 0.9788], ["O", 0.3571, 0.4936, 0.9617], ["O", 0.0887, 0.1761, 0.7109], ["O", 0.036, 0.5135, 0.5149], ["O", 0.6109, 0.6269, 0.782], ["O", 0.4518, 0.0237, 0.7767], ["O", 0.6937, 0.3579, 0.8372], ["Y", 0.8786, 0.6339, 0.8856], ["O", 0.9712, 0.7274, 0.9426], ["O", 0.4987, 0.9486, 0.5198], ["Y", 0.9701, 0.8807, 0.6403], ["Si", 0.9125, 0.8542, 0.9338], ["O", 0.9447, 0.6065, 0.5938], ["O", 0.5776, 0.5717, 0.9745], ["Si", 0.2261, 0.2204, 0.5589], ["O", 0.8251, 0.1949, 0.527], ["O", 0.6261, 0.8715, 0.7392], ["Si", 0.4771, 0.9108, 0.9369], ["O", 0.8085, 0.0843, 0.927], ["O", 0.646, 0.3699, 0.6711], ["Y", 0.547, 0.326, 0.8703], ["O", 0.7163, 0.6183, 0.8514], ["O", 0.6075, 0.9501, 0.9486], ["O", 0.4952, 0.9106, 0.8858], ["O", 0.8783, 0.9632, 0.691], ["O", 0.6636, 0.756, 0.5346], ["O", 0.0029, 0.8835, 0.5667], ["Y", 0.5529, 0.5214, 0.6381], ["O", 0.2238, 0.5924, 0.7763], ["Y", 0.8294, 0.3313, 0.7097], ["O", 0.3737, 0.5342, 0.5018], ["Y", 0.9922, 0.3474, 0.8189], ["O", 0.6549, 0.163, 0.9795], ["O", 0.7948, 0.9621, 0.5372], ["O", 0.1316, 0.104, 0.4612], ["O", 0.4649, 0.4266, 0.7208], ["O", 0.2855, 0.7975, 0.6353], ["O", 0.0068, 0.3767, 0.6969], ["O", 0.9802, 0.9687, 0.493], ["Y", 0.6393, 0.8944, 0.5808], ["O", 0.8606, 0.4894, 0.9351], ["O", 0.4366, 0.6524, 0.6608], ["Si", 0.7565, 0.6994, 0.6483], ["O", 0.4242, 0.39, 0.6267], ["O", 0.2961, 0.6313, 0.8792], ["O", 0.4671, 0.0997, 0.6391], ["Si", 0.2067, 0.7085, 0.6624], ["O", 0.5243, 0.3496, 0.9517], ["O", 0.144, 0.0187, 0.8061], ["O", 0.8669, 0.2952, 0.7773], ["O", 0.643, 0.8253, 0.8257], ["O", 0.4434, 0.8629, 0.686], ["O", 0.1749, 0.8042, 0.7832], ["Y", 0.2677, 0.4603, 0.5968], ["Si", 0.2629, 0.7149, 0.7596], ["O", 0.778, 0.8078, 0.6185], ["O", 0.0933, 0.4165, 0.6068], ["Si", 0.486, 0.4842, 0.9497], ["O", 0.9249, 0.5173, 0.8231], ["O", 0.2342, 0.3515, 0.7025], ["O", 0.6616, 0.0983, 0.4887], ["Si", 0.1489, 0.0589, 0.6948], ["Si", 0.7065, 0.1769, 0.9316], ["O", 0.0118, 0.6072, 0.7273], ["O", 0.2197, 0.3495, 0.5428], ["O", 0.3405, 0.077, 0.8395], ["Y", 0.5253, 0.0123, 0.7113], ["O", 0.405, 0.4641, 0.8306], ["Y", 0.1512, 0.0148, 0.5211], ["Si", 0.8811, 0.353, 0.9264], ["Y", 0.0278, 0.6705, 0.7941], ["O", 0.2755, 0.1943, 0.6052], ["O", 0.6618, 0.091, 0.5743], ["O", 0.8655, 0.6993, 0.6799], ["O", 0.2988, 0.9179, 0.4822], ["O", 0.6177, 0.1572, 0.8945], ["O", 0.2918, 0.9348, 0.5604], ["O", 0.9075, 0.3635, 0.4844], ["Si", 0.8316, 0.5291, 0.5858], ["O", 0.6124, 0.5951, 0.4881], ["O", 0.8192, 0.8234, 0.8976], ["Y", 0.7465, 0.4922, 0.7943], ["Si", 0.4103, 0.1406, 0.8003], ["O", 0.2921, 0.1517, 0.5214], ["O", 0.4544, 0.7818, 0.9547], ["O", 0.8963, 0.7663, 0.5104], ["Y", 0.7791, 0.9012, 0.7755], ["Y", 0.361, 0.2529, 0.6671], ["O", 0.0185, 0.9318, 0.919], ["O", 0.0394, 0.693, 0.8617], ["Si", 0.0968, 0.921, 0.7757], ["O", 0.8056, 0.5146, 0.724], ["O", 0.4841, 0.841, 0.607], ["Y", 0.0079, 0.1185, 0.9213], ["O", 0.7495, 0.3087, 0.928], ["Si", 0.7373, 0.0936, 0.532], ["O", 0.8574, 0.3977, 0.5909], ["Si", 0.1116, 0.3116, 0.7201], ["Y", 0.5357, 0.7228, 0.7275], ["Y", 0.1682, 0.7479, 0.903], ["O", 0.7627, 0.5599, 0.5434], ["O", 0.6691, 0.0176, 0.663], ["O", 0.8411, 0.7004, 0.7668], ["O", 0.7352, 0.078, 0.7395], ["O", 0.2139, 0.5748, 0.6515], ["Y", 0.415, 0.8805, 0.8271], ["O", 0.1435, 0.1171, 0.8785], ["Y", 0.6848, 0.9571, 0.8806], ["Si", 0.3061, 0.6433, 0.5201], ["O", 0.6426, 0.6855, 0.6739], ["Si", 0.4094, 0.5714, 0.8629], ["O", 0.2395, 0.6197, 0.5635], ["O", 0.2418, 0.7307, 0.7104], ["O", 0.4899, 0.6805, 0.8477], ["O", 0.3381, 0.2349, 0.7768], ["Si", 0.4231, 0.7814, 0.6458], ["O", 0.3688, 0.9875, 0.9499], ["O", 0.0952, 0.1695, 0.5558], ["O", 0.9732, 0.8728, 0.7856], ["Si", 0.3747, 0.8873, 0.5236], ["O", 0.2436, 0.8984, 0.8653], ["O", 0.8027, 0.1805, 0.6697], ["O", 0.7501, 0.5734, 0.6247], ["O", 0.2846, 0.0813, 0.6898], ["Si", 0.6365, 0.62, 0.5383], ["O", 0.758, 0.0315, 0.8247], ["O", 0.1212, 0.3473, 0.7697], ["Si", 0.9144, 0.8939, 0.5275], ["Y", 0.0338, 0.5298, 0.6538], ["O", 0.1158, 0.1334, 0.9782], ["O", 0.5233, 0.2022, 0.819], ["Y", 0.6292, 0.1845, 0.6339], ["O", 0.9479, 0.3072, 0.8854], ["O", 0.114, 0.0046, 0.6494], ["Si", 0.6184, 0.6898, 0.8274], ["Y", 0.3153, 0.4153, 0.7674], ["O", 0.9482, 0.2867, 0.9634], ["O", 0.4952, 0.5091, 0.8991], ["Y", 0.3158, 0.0038, 0.6246], ["Si", 0.7797, 0.0561, 0.6912], ["O", 0.1964, 0.6912, 0.4929], ["Y", 0.9997, 0.3428, 0.5504], ["O", 0.3946, 0.7501, 0.524]]}, "structure_after_r2scan": {"lattice_angstrom": [[11.782, 0.0, 0.0], [0.0, 11.782, 0.0], [0.0, 0.0, 31.999]], "sites_fractional": [["Ga", 0.9966, 0.0287, 0.4391], ["In", 0.2432, 0.2271, 0.4613], ["Ga", 0.9785, 0.4745, 0.4623], ["In", 0.24, 0.7779, 0.4428], ["Ga", 0.5274, 0.0081, 0.4682], ["In", 0.7619, 0.2613, 0.4676], ["Ga", 0.4745, 0.5292, 0.4607], ["In", 0.736, 0.7281, 0.471], ["As", 0.122, 0.3748, 0.4177], ["As", 0.4004, 0.1211, 0.4189], ["As", 0.092, 0.8789, 0.4007], ["As", 0.382, 0.6418, 0.4074], ["As", 0.5992, 0.3751, 0.4238], ["As", 0.862, 0.1468, 0.4068], ["As", 0.6206, 0.8675, 0.4205], ["As", 0.8758, 0.6172, 0.4184], ["Ga", 0.0049, 0.2566, 0.3678], ["In", 0.2565, 0.0065, 0.369], ["Ga", 0.9845, 0.7344, 0.3659], ["In", 0.2486, 0.4983, 0.3683], ["Ga", 0.5028, 0.2505, 0.3708], ["In", 0.7435, 0.9933, 0.3683], ["Ga", 0.5081, 0.7578, 0.3666], ["In", 0.7401, 0.492, 0.372], ["As", 0.1151, 0.125, 0.3222], ["As", 0.385, 0.375, 0.3222], ["As", 0.1151, 0.625, 0.3222], ["As", 0.385, 0.875, 0.3222], ["As", 0.6151, 0.125, 0.3222], ["As", 0.885, 0.375, 0.3222], ["As", 0.6151, 0.625, 0.3222], ["As", 0.885, 0.875, 0.3222], ["Ga", 0.0, 0.0, 0.2761], ["In", 0.25, 0.25, 0.2761], ["Ga", 0.0, 0.5, 0.2761], ["In", 0.25, 0.75, 0.2761], ["Ga", 0.5, 0.0, 0.2761], ["In", 0.75, 0.25, 0.2761], ["Ga", 0.5, 0.5, 0.2761], ["In", 0.75, 0.75, 0.2761], ["As", 0.1151, 0.375, 0.2301], ["As", 0.385, 0.125, 0.2301], ["As", 0.1151, 0.875, 0.2301], ["As", 0.385, 0.625, 0.2301], ["As", 0.6151, 0.375, 0.2301], ["As", 0.885, 0.125, 0.2301], ["As", 0.6151, 0.875, 0.2301], ["As", 0.885, 0.625, 0.2301], ["Ga", 0.0, 0.25, 0.1841], ["In", 0.25, 0.0, 0.1841], ["Ga", 0.0, 0.75, 0.1841], ["In", 0.25, 0.5, 0.1841], ["Ga", 0.5, 0.25, 0.1841], ["In", 0.75, 0.0, 0.1841], ["Ga", 0.5, 0.75, 0.1841], ["In", 0.75, 0.5, 0.1841], ["As", 0.1151, 0.125, 0.1381], ["As", 0.385, 0.375, 0.1381], ["As", 0.1151, 0.625, 0.1381], ["As", 0.385, 0.875, 0.1381], ["As", 0.6151, 0.125, 0.1381], ["As", 0.885, 0.375, 0.1381], ["As", 0.6151, 0.625, 0.1381], ["As", 0.885, 0.875, 0.1381], ["Ga", 0.9987, 0.9968, 0.0904], ["In", 0.2543, 0.2502, 0.0913], ["Ga", 0.9974, 0.4975, 0.0922], ["In", 0.2428, 0.7614, 0.0921], ["Ga", 0.4984, 0.9976, 0.0907], ["In", 0.7572, 0.2436, 0.0924], ["Ga", 0.5021, 0.4982, 0.0939], ["In", 0.7521, 0.7497, 0.091], ["As", 0.115, 0.3772, 0.0463], ["As", 0.3925, 0.133, 0.0427], ["As", 0.114, 0.8778, 0.0404], ["As", 0.3784, 0.6214, 0.0533], ["As", 0.6273, 0.38, 0.0481], ["As", 0.8718, 0.1064, 0.0456], ["As", 0.6029, 0.8573, 0.0461], ["As", 0.8842, 0.6187, 0.0424], ["Ga", 0.013, 0.2247, 0.0109], ["In", 0.2434, 0.0227, 0.9964], ["Ga", 0.0195, 0.7207, 0.9977], ["In", 0.2273, 0.5323, 0.0048], ["Ga", 0.5298, 0.252, 0.0007], ["In", 0.7181, 0.9848, 0.9958], ["Ga", 0.4955, 0.7097, 0.0008], ["In", 0.7406, 0.5035, 0.9931], ["O", 0.6367, 0.3307, 0.7518], ["Y", 0.0393, 0.6689, 0.544], ["O", 0.5026, 0.2045, 0.703], ["O", 0.0943, 0.9572, 0.7313], ["Si", 0.5451, 0.3336, 0.7144], ["Si", 0.191, 0.0151, 0.8523], ["Y", 0.6829, 0.1845, 0.7989], ["O", 0.3647, 0.7498, 0.7736], ["Si", 0.8493, 0.6216, 0.7259], ["O", 0.5356, 0.5657, 0.5703], ["O", 0.0503, 0.7391, 0.6546], ["O", 0.149, 0.6623, 0.9726], ["O", 0.8483, 0.8776, 0.979], ["O", 0.3442, 0.4812, 0.9636], ["O", 0.0631, 0.1696, 0.7111], ["O", 0.0147, 0.5118, 0.5164], ["O", 0.5844, 0.6162, 0.7823], ["O", 0.4342, 0.016, 0.7757], ["O", 0.6679, 0.3476, 0.8378], ["Y", 0.8571, 0.6236, 0.8853], ["O", 0.9538, 0.7161, 0.9429], ["O", 0.484, 0.9428, 0.52], ["Y", 0.9439, 0.8772, 0.6399], ["Si", 0.8965, 0.8432, 0.9339], ["O", 0.9259, 0.6068, 0.594], ["O", 0.5636, 0.5647, 0.9735], ["Si", 0.2088, 0.2174, 0.5594], ["O", 0.8079, 0.1934, 0.5286], ["O", 0.5999, 0.8586, 0.7383], ["Si", 0.4626, 0.9061, 0.9374], ["O", 0.7938, 0.0748, 0.9272], ["O", 0.6217, 0.3626, 0.6717], ["Y", 0.5234, 0.3138, 0.8717], ["O", 0.6926, 0.6101, 0.8517], ["O", 0.594, 0.9414, 0.9489], ["O", 0.4783, 0.9044, 0.8864], ["O", 0.8532, 0.9563, 0.6908], ["O", 0.6453, 0.7535, 0.535], ["O", 0.987, 0.8798, 0.5665], ["Y", 0.533, 0.5103, 0.6353], ["O", 0.1989, 0.5855, 0.7763], ["Y", 0.8026, 0.3213, 0.7106], ["O", 0.3582, 0.5295, 0.4997], ["Y", 0.9674, 0.34, 0.8188], ["O", 0.6424, 0.1557, 0.9797], ["O", 0.7797, 0.9601, 0.5385], ["O", 0.1228, 0.0984, 0.4592], ["O", 0.4384, 0.4165, 0.7217], ["O", 0.2591, 0.7908, 0.6349], ["O", 0.9791, 0.369, 0.6974], ["O", 0.9645, 0.9702, 0.493], ["Y", 0.6169, 0.8908, 0.581], ["O", 0.8473, 0.4805, 0.9351], ["O", 0.4091, 0.6373, 0.654], ["Si", 0.7303, 0.6908, 0.6484], ["O", 0.4028, 0.3773, 0.6273], ["O", 0.2725, 0.6161, 0.8808], ["O", 0.4416, 0.0863, 0.64], ["Si", 0.1798, 0.707, 0.6642], ["O", 0.5131, 0.3422, 0.9517], ["O", 0.1087, 0.0064, 0.811], ["O", 0.8398, 0.2866, 0.7782], ["O", 0.616, 0.8155, 0.8255], ["O", 0.4219, 0.8464, 0.684], ["O", 0.1489, 0.7965, 0.784], ["Y", 0.2439, 0.4578, 0.6016], ["Si", 0.2389, 0.709, 0.7608], ["O", 0.7509, 0.8016, 0.6199], ["O", 0.0694, 0.4121, 0.6096], ["Si", 0.472, 0.4761, 0.9499], ["O", 0.8994, 0.5089, 0.8234], ["O", 0.2072, 0.3457, 0.7014], ["O", 0.6481, 0.0945, 0.4892], ["Si", 0.1241, 0.0517, 0.6963], ["Si", 0.6926, 0.1685, 0.9317], ["O", 0.9838, 0.5968, 0.728], ["O", 0.2005, 0.3488, 0.547], ["O", 0.3158, 0.0629, 0.8364], ["Y", 0.4986, 0.9997, 0.7097], ["O", 0.3788, 0.4535, 0.8308], ["Y", 0.1382, 0.0126, 0.5195], ["Si", 0.8686, 0.3439, 0.9269], ["Y", 0.0024, 0.6619, 0.794], ["O", 0.2532, 0.1828, 0.6057], ["O", 0.642, 0.0872, 0.5746], ["O", 0.838, 0.6874, 0.6805], ["O", 0.2863, 0.9133, 0.4818], ["O", 0.6026, 0.1486, 0.8949], ["O", 0.2747, 0.9307, 0.5597], ["O", 0.9033, 0.3519, 0.4826], ["Si", 0.8142, 0.5289, 0.5842], ["O", 0.599, 0.5945, 0.4864], ["O", 0.8016, 0.8138, 0.8981], ["Y", 0.7201, 0.4814, 0.795], ["Si", 0.3873, 0.131, 0.799], ["O", 0.2772, 0.1536, 0.5211], ["O", 0.437, 0.7783, 0.9558], ["O", 0.8817, 0.7664, 0.5095], ["Y", 0.752, 0.8911, 0.7748], ["Y", 0.3355, 0.2427, 0.6683], ["O", 0.0027, 0.9201, 0.9187], ["O", 0.0174, 0.6825, 0.8614], ["Si", 0.0691, 0.9122, 0.7776], ["O", 0.7781, 0.5042, 0.7251], ["O", 0.4599, 0.8314, 0.6045], ["Y", 0.9947, 0.1074, 0.9233], ["O", 0.7376, 0.2991, 0.9283], ["Si", 0.721, 0.0909, 0.5332], ["O", 0.8378, 0.3971, 0.5886], ["Si", 0.0857, 0.3052, 0.7198], ["Y", 0.5094, 0.7109, 0.7271], ["Y", 0.1472, 0.7372, 0.9028], ["O", 0.749, 0.5608, 0.5412], ["O", 0.6438, 0.0086, 0.6626], ["O", 0.8131, 0.6911, 0.7673], ["O", 0.7082, 0.0683, 0.7393], ["O", 0.1832, 0.5736, 0.6534], ["Y", 0.4001, 0.8733, 0.8272], ["O", 0.1335, 0.1048, 0.8825], ["Y", 0.668, 0.9469, 0.881], ["Si", 0.2904, 0.6352, 0.5202], ["O", 0.6153, 0.6714, 0.6732], ["Si", 0.3859, 0.5597, 0.8634], ["O", 0.2244, 0.6111, 0.5636], ["O", 0.2237, 0.7275, 0.7113], ["O", 0.4655, 0.6695, 0.8485], ["O", 0.3163, 0.2242, 0.7744], ["Si", 0.3981, 0.7692, 0.6427], ["O", 0.3583, 0.9876, 0.9503], ["O", 0.0789, 0.1651, 0.5543], ["O", 0.9456, 0.8613, 0.7852], ["Si", 0.3596, 0.8814, 0.5238], ["O", 0.2273, 0.8856, 0.8659], ["O", 0.7758, 0.1724, 0.6697], ["O", 0.729, 0.5682, 0.6227], ["O", 0.2601, 0.0721, 0.6909], ["Si", 0.6206, 0.6171, 0.537], ["O", 0.7335, 0.0207, 0.8241], ["O", 0.097, 0.3393, 0.7697], ["Si", 0.8992, 0.8936, 0.5273], ["Y", 0.0052, 0.5256, 0.6556], ["O", 0.1044, 0.1267, 0.9794], ["O", 0.4967, 0.1925, 0.8202], ["Y", 0.6008, 0.1767, 0.6346], ["O", 0.9338, 0.2987, 0.8855], ["O", 0.0888, 0.9978, 0.651], ["Si", 0.5935, 0.6794, 0.8276], ["Y", 0.2903, 0.4066, 0.7678], ["O", 0.9372, 0.2796, 0.9638], ["O", 0.4739, 0.4976, 0.8989], ["Y", 0.2877, 0.9955, 0.6251], ["Si", 0.7535, 0.0481, 0.6912], ["O", 0.1805, 0.6841, 0.4931], ["Y", 0.9835, 0.3385, 0.5515], ["O", 0.3773, 0.7439, 0.5238]]}, "definitions": "The barrier for holes is the channel's valence edge less the insulator's, and that for electrons is the insulator's conduction edge less the channel's. By our own rule, the glass's valence edge passes over one filled level for every 20 anions, which in oxides usually puts it 0.2 to 0.7 eV under the highest, and with nitrogen can put it further. Its conduction edge passes over up to as many empty levels that are spread over fewer than ten atoms.", "run_times": ["r²SCAN and HSE06 on the channel's crystal in our DFT code (8 atoms): 279 s on 16 vCPUs (AMD EPYC).", "melt, quench and vibrations of the glass with PET-MAD, 6 runs (110 atoms): 1,613 to 2,934 s each on 4 vCPUs (AMD EPYC).", "r²SCAN relaxation of the glass in our DFT code, 6 runs (110 atoms): 93 to 789 s each on 16 vCPUs (AMD EPYC, Intel Xeon).", "levels of the glass in our DFT code, once with HSE06 and twice with dielectric-dependent PBE0, 6 runs (110 atoms): 239 to 396 s each on 16 vCPUs (AMD EPYC, Intel Xeon).", "melt and quench of the insulator on the channel with PET-MAD, 10 runs (243 atoms): 724 to 1,472 s each on 16 vCPUs (AMD EPYC, Intel Xeon).", "r²SCAN relaxation of the stack in our DFT code, 10 runs (243 atoms): 233 to 810 s each on 16 vCPUs (AMD EPYC, Intel Xeon)."]}